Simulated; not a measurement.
{"formula": "Y2RhIn8", "space_group": "P4/mmm", "property": "orbital make-up of the electronic states", "method": {"name": "r²SCAN, with Löwdin's projections of the states", "program": "our DFT code", "known_error": "In our tests on 61 crystals, our DFT code and VASP agreed within 0.05 eV on a centre and 1 point on a share nine times in ten, but another choice of orbitals often changes a share by 10 to 60% of itself, and typically moves a centre by 0.1 eV, or by 0.3 for an early metal's d and 0.7 for a metal's p."}, "notes": ["Our DFT code projects the states on free atoms' orbitals, made orthogonal by Löwdin's method, and our own script averages over energy, so counts and shares are approximate.", "A shell's centre is the mean energy of the middle 80% of its filled states, over all its element's atoms, and its marks are the means around their 10% and 90% points. Its count includes its share of the bonds, so a formally empty shell has one too.", "Energies are from the Fermi level, and states are counted down to −12 eV, or −17 for Y 4d, In 5s and In 5p. A shell may have gaps between its marks, so its centre is a mean and needn't be a level. Weight in a distant band can pull a mark far out, and the centre too.", "Densities of states are of both spins, and are converged to about 5%, except beside narrow peaks and in dips. Those at the Fermi level are averaged over about 0.1 eV, so beside a steep edge they take in its tail.", "The rest of the states lies in shells that aren't named, such as most elements' outer s, or in no orbital, as between the atoms. Most metals' empty p shells aren't projected on, so their neighbours' counts and shares take in part of that weight.", "The d shell of Y is wide enough to take in part of the neighbours' states, so its weight in the filled states and at the Fermi level can be too high.", "These states are calculated without spin–orbit coupling, which would split In 5p."], "structure": {"cell": {"a": 4.616, "c": 12.095}, "sites": [["Y", "2g", 0, 0, 0.3093], ["Rh", "1a", 0, 0, 0], ["In", "2e", 0, 0.5, 0.5], ["In", "2h", 0.5, 0.5, 0.307], ["In", "4i", 0, 0.5, 0.1225]], "relaxed_in": "r²SCAN", "starting_structure": "a calculated one, made by putting other elements into a structure from the Materials Project or the Crystallography Open Database and relaxing it with the learned potential PET-OMat"}, "values": {"filled_shells": {"Y 4d": {"electrons_per_atom": 2.4, "centre_eV": -2.33, "lower_mark_eV": -6.0, "upper_mark_eV": -0.5}, "Rh 4d": {"electrons_per_atom": 8.5, "centre_eV": -2.58, "lower_mark_eV": -4.2, "upper_mark_eV": -1.3}, "In 5s": {"electrons_per_atom": 1.1, "centre_eV": -5.82, "lower_mark_eV": -8.6, "upper_mark_eV": -2.3}, "In 5p": {"electrons_per_atom": 2.0, "centre_eV": -3.31, "lower_mark_eV": -7.4, "upper_mark_eV": -0.8}}, "states_at_the_fermi_level_per_eV_per_atom": 0.36, "mean_states_per_eV_per_atom_in_ranges_from_the_fermi_level": {"−1.5 to 0 eV": 0.43, "−0.3 to 0 eV": 0.33, "0 to 0.3 eV": 0.38, "0 to 1.5 eV": 0.42}, "shares_at_the_fermi_level_percent": {"In 5p": 47, "Y 4d": 23, "In 5s": 17, "Rh 4d": 10, "the rest": 4}, "states_at_the_fermi_level_per_eV_per_atom_of_its_element": {"Y 4d": 0.46, "Rh 4d": 0.39, "In 5s": 0.084, "In 5p": 0.23}}, "ground_state": {"method": "r²SCAN", "program": "our DFT code", "energy_above_hull_meV_per_atom": 0, "magnetic_order": "none"}, "notes_on_the_results": {"notes": ["Within 1.5 eV of the Fermi level the density of states, per eV and atom and averaged over about 0.1 eV, is highest (0.66) at the lower end of that range. Within 1.5 eV of the Fermi level it is lowest (0.30) at −0.25 eV."]}, "run_times": {"this_property": ["Our DFT code, r²SCAN single point with density of states (11 atoms, 192 k-points, 1,176-point k-mesh for the density of states): 25 s on 16 vCPUs (AMD EPYC)."]}}